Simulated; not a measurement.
{"material": "amorphous La₀.₆Zr₀.₄O₁.₇ on AlGaAs₂", "family": "amorphous insulators on silicon, germanium and other cubic channels", "design": {"channel": "AlGaAs2", "host": "La", "guest": "Zr", "share": 0.4, "nitrogen": 0}, "what": "one periodic stack of amorphous La₀.₆Zr₀.₄O₁.₇ and AlGaAs₂(001), with two interfaces", "formula": "Al24Ga24La26Zr17As40O85", "method": "A stack is periodic, with two abrupt interfaces on AlGaAs₂(001), and has no native oxide, interlayer, hydrogen or fixed charge. Both of the channel's faces end in Al and Ga. The insulator has just enough extra anions to take the electrons of the faces' cut bonds. The channel is an unstrained, ordered cell of eight atoms, and not a random alloy. The insulator was melted and quenched between the faces by the learned potential PET-MAD, with every mass set to 25 u, under restraints that keep the channel whole, its back bonds free of anions, the anions apart and the film unpolarised. Then r²SCAN relaxed it for up to about eight steps at one k-point, with the channel's inner planes held, and lined up the two sides by the potentials at their atoms. The insulator's edges are medians over 6 cells of the glass alone, which PET-MAD quenched and r²SCAN relaxed. They are from PBE0 with 1/ε∞ of exact exchange, in one snapshot of PET-MAD's zero-point and 300 K vibrations. The channel's edges are HSE06's at r²SCAN's lattice, with the valence edge raised as spin–orbit coupling raises r²SCAN's. The code is our DFT code, but for the channel's lattice and spin–orbit shift and the glass's ε∞, which are VASP's.", "check_against_measurements": {"summary": "This method failed its check, against internal photoemission from one group on 12 channels and photoemission from seven groups on silicon. Between channels, a change in the insulator's conduction edge over the channel's valence edge was 0.68 eV off (root mean square), where 0.5 was allowed and predicting no change gives 0.70. A change of insulator was 0.69 eV off for electrons, against 0.64, and 0.87 for holes, against 0.92. Without silica, both were about twice as far off as predicting no change. Against internal photoemission, the conduction edges of insulators other than silica lay 0.5 eV too low on silicon, on average, and 0.5 eV too high on germanium. Barriers for holes were 0.7 eV too high on average, and Al₂O₃'s and HfO₂'s on silicon 0.9 to 2.3 eV too high. Nine of the alloy channels weren't compared, SiGe among them. The channel's gap, which the barrier for electrons subtracts, is unchecked, as are the density, the permittivity and the bonds.", "properties": {}}, "caveats": ["The potential feels no long-range field, and it sets where the ions near the interface end up, and so the interface's dipole. Melting eight pairs again in r²SCAN moved their mean barriers by up to 0.7 eV, and the standard errors leave that out.", "A stack has a gap if r²SCAN gives it over 0.3 eV at its one k-point. The others are averaged in, and the mean is unsound if they are the majority.", "By our own rule, a cell is partly crystallised if its cations' strongest Bragg peak is over half a perfect crystal's. Glassy ones have 0.15 to 0.4 of it, and some lie between.", "The hybrid's gaps of these glasses can miss those of real films by about 2 eV either way. Silica's is 9.9 eV against a measured 8.9 (Afanas'ev and Stesmans, 2000)."], "this_stack": {"electron_barrier_ev": 1.449, "hole_barrier_ev": 2.366, "r2scan_gap_at_one_k_point_ev": 1.794}, "mean_of_all_stacks": {"electron_barrier_ev": 1.336, "hole_barrier_ev": 2.476, "percent_with_a_gap": 100.0}, "partly_crystallised": false, "strongest_bragg_peak_of_the_cations": 0.211, "mean_atom_of_the_channel_faces": {"bonds_to_insulator_anions": 1.938, "bonds_to_insulator_cations": 0.0, "bonds_along_the_face": 0.0, "share_with_under_four_bonds": 0.062}, "largest_force_left_ev_angstrom": 0.074, "quench_ps": 14.1, "structure_from_learned_potential": {"lattice_angstrom": [[11.347, 0.0, 0.0], [0.0, 11.347, 0.0], [0.0, 0.0, 31.583]], "sites_fractional": [["Al", 0.9723, 0.9881, 0.458], ["Ga", 0.2768, 0.2656, 0.4484], ["Al", 0.0077, 0.5324, 0.4496], ["Ga", 0.2343, 0.7263, 0.4419], ["Al", 0.5174, 0.0204, 0.4481], ["Ga", 0.729, 0.2341, 0.4499], ["Al", 0.4707, 0.4747, 0.4582], ["Ga", 0.766, 0.7705, 0.4475], ["As", 0.1199, 0.374, 0.4088], ["As", 0.3787, 0.1267, 0.4029], ["As", 0.1225, 0.8853, 0.4083], ["As", 0.3786, 0.6117, 0.4044], ["As", 0.6188, 0.3796, 0.4087], ["As", 0.8771, 0.1261, 0.4076], ["As", 0.6199, 0.8735, 0.4049], ["As", 0.8729, 0.6311, 0.4023], ["Al", 0.0006, 0.2493, 0.3608], ["Ga", 0.249, 0.0007, 0.3596], ["Al", 0.0025, 0.7552, 0.3597], ["Ga", 0.2471, 0.4956, 0.3597], ["Al", 0.5036, 0.254, 0.3594], ["Ga", 0.7499, 0.9999, 0.3604], ["Al", 0.4981, 0.7457, 0.3598], ["Ga", 0.7471, 0.4993, 0.3605], ["As", 0.1246, 0.125, 0.3144], ["As", 0.3754, 0.375, 0.3144], ["As", 0.1246, 0.625, 0.3144], ["As", 0.3754, 0.875, 0.3144], ["As", 0.6246, 0.125, 0.3144], ["As", 0.8754, 0.375, 0.3144], ["As", 0.6246, 0.625, 0.3144], ["As", 0.8754, 0.875, 0.3144], ["Al", 0.0, 0.0, 0.2695], ["Ga", 0.25, 0.25, 0.2695], ["Al", 0.0, 0.5, 0.2695], ["Ga", 0.25, 0.75, 0.2695], ["Al", 0.5, 0.0, 0.2695], ["Ga", 0.75, 0.25, 0.2695], ["Al", 0.5, 0.5, 0.2695], ["Ga", 0.75, 0.75, 0.2695], ["As", 0.1246, 0.375, 0.2245], ["As", 0.3754, 0.125, 0.2245], ["As", 0.1246, 0.875, 0.2245], ["As", 0.3754, 0.625, 0.2245], ["As", 0.6246, 0.375, 0.2245], ["As", 0.8754, 0.125, 0.2245], ["As", 0.6246, 0.875, 0.2245], ["As", 0.8754, 0.625, 0.2245], ["Al", 0.0, 0.25, 0.1796], ["Ga", 0.25, 0.0, 0.1796], ["Al", 0.0, 0.75, 0.1796], ["Ga", 0.25, 0.5, 0.1796], ["Al", 0.5, 0.25, 0.1796], ["Ga", 0.75, 0.0, 0.1796], ["Al", 0.5, 0.75, 0.1796], ["Ga", 0.75, 0.5, 0.1796], ["As", 0.1246, 0.125, 0.1347], ["As", 0.3754, 0.375, 0.1347], ["As", 0.1246, 0.625, 0.1347], ["As", 0.3754, 0.875, 0.1347], ["As", 0.6246, 0.125, 0.1347], ["As", 0.8754, 0.375, 0.1347], ["As", 0.6246, 0.625, 0.1347], ["As", 0.8754, 0.875, 0.1347], ["Al", 0.0085, 0.9917, 0.0888], ["Ga", 0.2556, 0.2417, 0.0883], ["Al", 0.0036, 0.495, 0.0891], ["Ga", 0.2483, 0.7511, 0.0904], ["Al", 0.4979, 0.0048, 0.089], ["Ga", 0.7492, 0.2508, 0.0895], ["Al", 0.5047, 0.4983, 0.0904], ["Ga", 0.7569, 0.7428, 0.0901], ["As", 0.1301, 0.3654, 0.0444], ["As", 0.3826, 0.1269, 0.0379], ["As", 0.1249, 0.862, 0.0393], ["As", 0.3818, 0.6309, 0.0489], ["As", 0.6209, 0.3721, 0.0441], ["As", 0.8892, 0.1277, 0.0453], ["As", 0.6205, 0.8661, 0.047], ["As", 0.8827, 0.6207, 0.0425], ["Al", 0.9924, 0.2678, 0.9949], ["Ga", 0.2713, 0.9757, 0.9977], ["Al", 0.0435, 0.6891, 0.9948], ["Ga", 0.266, 0.4955, 0.0073], ["Al", 0.4741, 0.2898, 0.9922], ["Ga", 0.7612, 0.9884, 0.0142], ["Al", 0.4781, 0.7647, 0.9997], ["Ga", 0.7649, 0.48, 0.0016], ["O", 0.7226, 0.4062, 0.5984], ["O", 0.7825, 0.6048, 0.7014], ["O", 0.2153, 0.7364, 0.7529], ["Zr", 0.399, 0.7868, 0.9106], ["O", 0.8314, 0.6195, 0.5693], ["O", 0.5161, 0.7236, 0.6762], ["O", 0.5283, 0.699, 0.9528], ["O", 0.2428, 0.1819, 0.4986], ["O", 0.0325, 0.0445, 0.5047], ["Zr", 0.7061, 0.2538, 0.8267], ["O", 0.039, 0.5398, 0.7498], ["O", 0.3618, 0.6133, 0.8988], ["La", 0.7141, 0.7508, 0.9167], ["O", 0.3046, 0.7634, 0.4939], ["O", 0.7229, 0.52, 0.9461], ["O", 0.7216, 0.7159, 0.5002], ["O", 0.3796, 0.4388, 0.5852], ["O", 0.7735, 0.9627, 0.9578], ["La", 0.251, 0.966, 0.5092], ["O", 0.6271, 0.6306, 0.8655], ["O", 0.1266, 0.0424, 0.6594], ["La", 0.658, 0.8028, 0.7316], ["O", 0.1581, 0.3856, 0.5373], ["O", 0.7268, 0.415, 0.8516], ["O", 0.3527, 0.5419, 0.7454], ["O", 0.6576, 0.1896, 0.7677], ["O", 0.742, 0.7592, 0.7971], ["La", 0.4021, 0.5925, 0.8152], ["Zr", 0.4306, 0.5837, 0.6179], ["Zr", 0.2059, 0.9158, 0.8535], ["O", 0.4724, 0.2193, 0.5581], ["O", 0.6768, 0.1667, 0.6096], ["O", 0.3886, 0.4154, 0.9793], ["O", 0.5626, 0.9136, 0.5725], ["La", 0.1426, 0.9186, 0.7232], ["La", 0.1373, 0.612, 0.901], ["O", 0.5353, 0.9846, 0.7405], ["La", 0.0482, 0.0659, 0.5906], ["O", 0.8184, 0.9618, 0.7263], ["O", 0.0753, 0.0279, 0.8747], ["La", 0.2231, 0.5819, 0.5309], ["O", 0.1902, 0.9241, 0.5742], ["O", 0.878, 0.3665, 0.9859], ["Zr", 0.3709, 0.7049, 0.7155], ["O", 0.6251, 0.1165, 0.4661], ["La", 0.7316, 0.4934, 0.5241], ["O", 0.3947, 0.1747, 0.7889], ["O", 0.9403, 0.2462, 0.5796], ["La", 0.7264, 0.6267, 0.6277], ["O", 0.1852, 0.0404, 0.9543], ["La", 0.1651, 0.7566, 0.6241], ["O", 0.1969, 0.2332, 0.8381], ["O", 0.0297, 0.4356, 0.887], ["Zr", 0.0912, 0.6711, 0.7919], ["La", 0.035, 0.393, 0.8139], ["O", 0.0421, 0.066, 0.7657], ["Zr", 0.173, 0.1599, 0.9084], ["O", 0.8439, 0.8749, 0.8803], ["La", 0.4653, 0.9519, 0.814], ["Zr", 0.8123, 0.2679, 0.6226], ["O", 0.3164, 0.2563, 0.9118], ["La", 0.5207, 0.4818, 0.9178], ["O", 0.2421, 0.1779, 0.5921], ["O", 0.8803, 0.8718, 0.4703], ["O", 0.9867, 0.8129, 0.6747], ["La", 0.6252, 0.0822, 0.9161], ["O", 0.3655, 0.3769, 0.4793], ["O", 0.135, 0.3038, 0.7544], ["Zr", 0.4852, 0.1493, 0.7324], ["La", 0.9926, 0.2835, 0.5092], ["O", 0.9087, 0.9121, 0.5971], ["La", 0.8585, 0.3651, 0.9118], ["O", 0.3036, 0.8482, 0.6792], ["O", 0.5525, 0.1553, 0.8523], ["O", 0.0699, 0.7965, 0.8379], ["O", 0.5517, 0.8861, 0.8941], ["O", 0.5713, 0.6462, 0.5846], ["La", 0.5161, 0.7562, 0.5229], ["O", 0.9777, 0.7751, 0.7567], ["O", 0.9821, 0.7335, 0.9465], ["Zr", 0.387, 0.2383, 0.8532], ["O", 0.4498, 0.4021, 0.8504], ["La", 0.2018, 0.4543, 0.7038], ["O", 0.7762, 0.2779, 0.5041], ["O", 0.9306, 0.4729, 0.4918], ["O", 0.8835, 0.1146, 0.6574], ["O", 0.5699, 0.4956, 0.6588], ["O", 0.028, 0.2215, 0.9434], ["Zr", 0.3056, 0.2878, 0.547], ["La", 0.8953, 0.8958, 0.8107], ["Zr", 0.8594, 0.9355, 0.6603], ["O", 0.4607, 0.9678, 0.4957], ["O", 0.9165, 0.583, 0.8224], ["O", 0.5348, 0.55, 0.4993], ["O", 0.218, 0.8168, 0.9095], ["La", 0.5164, 0.2991, 0.6264], ["O", 0.7737, 0.184, 0.8812], ["La", 0.5018, 0.904, 0.6388], ["O", 0.7916, 0.3367, 0.687], ["Zr", 0.2743, 0.1436, 0.6573], ["O", 0.3838, 0.8684, 0.975], ["O", 0.8716, 0.2628, 0.8007], ["Zr", 0.6585, 0.4361, 0.7106], ["Zr", 0.1998, 0.154, 0.778], ["O", 0.1189, 0.6269, 0.4662], ["O", 0.4776, 0.7517, 0.7666], ["O", 0.6524, 0.5047, 0.7696], ["La", 0.915, 0.7747, 0.5393], ["O", 0.0848, 0.6833, 0.5638], ["O", 0.3408, 0.6992, 0.5828], ["Zr", 0.9546, 0.65, 0.707], ["O", 0.3031, 0.6058, 0.663], ["O", 0.5618, 0.2575, 0.9484], ["La", 0.6167, 0.092, 0.5411], ["O", 0.5441, 0.3011, 0.7048], ["Zr", 0.7408, 0.5836, 0.818], ["La", 0.9804, 0.9332, 0.9313], ["O", 0.2898, 0.11, 0.7221], ["O", 0.2501, 0.9686, 0.7931], ["O", 0.3628, 0.8021, 0.8454], ["O", 0.7075, 0.8518, 0.6561], ["O", 0.326, 0.0457, 0.871], ["O", 0.0572, 0.5828, 0.6646], ["O", 0.1904, 0.5597, 0.8279], ["La", 0.8601, 0.165, 0.734], ["O", 0.1559, 0.5909, 0.9778], ["O", 0.4514, 0.1056, 0.6608], ["O", 0.2982, 0.3113, 0.6647]]}, "structure_after_r2scan": {"lattice_angstrom": [[11.347, 0.0, 0.0], [0.0, 11.347, 0.0], [0.0, 0.0, 31.583]], "sites_fractional": [["Al", 0.9727, 0.9894, 0.4571], ["Ga", 0.2752, 0.2689, 0.4481], ["Al", 0.0061, 0.5338, 0.4484], ["Ga", 0.2332, 0.7286, 0.4415], ["Al", 0.5171, 0.0219, 0.4468], ["Ga", 0.727, 0.2361, 0.4493], ["Al", 0.4691, 0.478, 0.457], ["Ga", 0.7647, 0.7736, 0.4473], ["As", 0.119, 0.3752, 0.4081], ["As", 0.377, 0.1296, 0.4023], ["As", 0.122, 0.8867, 0.4074], ["As", 0.3769, 0.6146, 0.4035], ["As", 0.6175, 0.3808, 0.4078], ["As", 0.8755, 0.1277, 0.4071], ["As", 0.6199, 0.8754, 0.4036], ["As", 0.8705, 0.6333, 0.4017], ["Al", 0.0001, 0.2494, 0.3608], ["Ga", 0.2496, 0.0015, 0.3596], ["Al", 0.0022, 0.7553, 0.3598], ["Ga", 0.2469, 0.4958, 0.3596], ["Al", 0.5038, 0.2542, 0.3592], ["Ga", 0.7506, 0.0008, 0.3602], ["Al", 0.4983, 0.7463, 0.3595], ["Ga", 0.7469, 0.4995, 0.3603], ["As", 0.1246, 0.125, 0.3144], ["As", 0.3754, 0.375, 0.3144], ["As", 0.1246, 0.625, 0.3144], ["As", 0.3754, 0.875, 0.3144], ["As", 0.6246, 0.125, 0.3144], ["As", 0.8754, 0.375, 0.3144], ["As", 0.6246, 0.625, 0.3144], ["As", 0.8754, 0.875, 0.3144], ["Al", 0.0, 0.0, 0.2695], ["Ga", 0.25, 0.25, 0.2695], ["Al", 0.0, 0.5, 0.2695], ["Ga", 0.25, 0.75, 0.2695], ["Al", 0.5, 0.0, 0.2695], ["Ga", 0.75, 0.25, 0.2695], ["Al", 0.5, 0.5, 0.2695], ["Ga", 0.75, 0.75, 0.2695], ["As", 0.1246, 0.375, 0.2245], ["As", 0.3754, 0.125, 0.2245], ["As", 0.1246, 0.875, 0.2245], ["As", 0.3754, 0.625, 0.2245], ["As", 0.6246, 0.375, 0.2245], ["As", 0.8754, 0.125, 0.2245], ["As", 0.6246, 0.875, 0.2245], ["As", 0.8754, 0.625, 0.2245], ["Al", 0.0, 0.25, 0.1796], ["Ga", 0.25, 0.0, 0.1796], ["Al", 0.0, 0.75, 0.1796], ["Ga", 0.25, 0.5, 0.1796], ["Al", 0.5, 0.25, 0.1796], ["Ga", 0.75, 0.0, 0.1796], ["Al", 0.5, 0.75, 0.1796], ["Ga", 0.75, 0.5, 0.1796], ["As", 0.1246, 0.125, 0.1347], ["As", 0.3754, 0.375, 0.1347], ["As", 0.1246, 0.625, 0.1347], ["As", 0.3754, 0.875, 0.1347], ["As", 0.6246, 0.125, 0.1347], ["As", 0.8754, 0.375, 0.1347], ["As", 0.6246, 0.625, 0.1347], ["As", 0.8754, 0.875, 0.1347], ["Al", 0.0069, 0.9926, 0.0886], ["Ga", 0.2541, 0.2433, 0.0883], ["Al", 0.0027, 0.4955, 0.0887], ["Ga", 0.2477, 0.7518, 0.0906], ["Al", 0.496, 0.0064, 0.089], ["Ga", 0.7476, 0.2521, 0.0894], ["Al", 0.5035, 0.4992, 0.0902], ["Ga", 0.7567, 0.7433, 0.0906], ["As", 0.1276, 0.3655, 0.0438], ["As", 0.3808, 0.1288, 0.0379], ["As", 0.1237, 0.863, 0.0399], ["As", 0.3796, 0.6314, 0.0489], ["As", 0.6197, 0.3734, 0.0439], ["As", 0.8866, 0.1282, 0.0451], ["As", 0.6172, 0.8648, 0.0481], ["As", 0.8816, 0.6229, 0.0427], ["Al", 0.9875, 0.268, 0.9947], ["Ga", 0.2677, 0.9771, 0.9975], ["Al", 0.0403, 0.6946, 0.9947], ["Ga", 0.2621, 0.4984, 0.0066], ["Al", 0.4715, 0.2936, 0.9921], ["Ga", 0.7561, 0.9883, 0.0146], ["Al", 0.4757, 0.7666, 0.0001], ["Ga", 0.7635, 0.4832, 0.0014], ["O", 0.7173, 0.4064, 0.5975], ["O", 0.778, 0.6064, 0.7019], ["O", 0.2099, 0.7379, 0.7525], ["Zr", 0.3961, 0.7894, 0.911], ["O", 0.8253, 0.622, 0.5692], ["O", 0.5123, 0.7244, 0.6768], ["O", 0.5263, 0.7022, 0.9532], ["O", 0.243, 0.1843, 0.4977], ["O", 0.03, 0.0488, 0.5036], ["Zr", 0.6983, 0.2598, 0.8264], ["O", 0.0344, 0.5421, 0.7504], ["O", 0.3581, 0.6167, 0.899], ["La", 0.7113, 0.7554, 0.9167], ["O", 0.3037, 0.7653, 0.4931], ["O", 0.7222, 0.5245, 0.946], ["O", 0.7173, 0.7224, 0.4998], ["O", 0.3759, 0.4405, 0.585], ["O", 0.7665, 0.9628, 0.9585], ["La", 0.2498, 0.9681, 0.5099], ["O", 0.6209, 0.6354, 0.8656], ["O", 0.122, 0.0424, 0.6587], ["La", 0.6542, 0.8049, 0.7318], ["O", 0.155, 0.3875, 0.5366], ["O", 0.7214, 0.4199, 0.853], ["O", 0.3498, 0.5443, 0.7455], ["O", 0.652, 0.1883, 0.7679], ["O", 0.7369, 0.7632, 0.7977], ["La", 0.398, 0.5952, 0.8153], ["Zr", 0.425, 0.5843, 0.6184], ["Zr", 0.2021, 0.9193, 0.8545], ["O", 0.4692, 0.2233, 0.5572], ["O", 0.672, 0.1679, 0.6089], ["O", 0.3864, 0.4192, 0.9795], ["O", 0.5504, 0.9182, 0.5726], ["La", 0.1383, 0.9215, 0.7233], ["La", 0.1334, 0.6164, 0.9006], ["O", 0.5307, 0.9861, 0.7397], ["La", 0.0432, 0.0666, 0.5904], ["O", 0.8148, 0.9635, 0.7257], ["O", 0.0706, 0.0319, 0.8746], ["La", 0.2211, 0.5828, 0.5305], ["O", 0.1824, 0.9227, 0.5727], ["O", 0.8747, 0.3682, 0.9862], ["Zr", 0.3666, 0.7076, 0.7158], ["O", 0.625, 0.1172, 0.4649], ["La", 0.7274, 0.4939, 0.5244], ["O", 0.3885, 0.1778, 0.7887], ["O", 0.9347, 0.2472, 0.579], ["La", 0.7206, 0.6294, 0.6282], ["O", 0.1827, 0.0446, 0.9545], ["La", 0.1594, 0.7564, 0.6242], ["O", 0.192, 0.238, 0.8377], ["O", 0.025, 0.4401, 0.8875], ["Zr", 0.087, 0.6741, 0.7921], ["La", 0.031, 0.3959, 0.814], ["O", 0.0364, 0.0692, 0.7655], ["Zr", 0.1692, 0.1637, 0.9084], ["O", 0.8391, 0.8806, 0.8802], ["La", 0.46, 0.9543, 0.8136], ["Zr", 0.8075, 0.2692, 0.6223], ["O", 0.3101, 0.2632, 0.9114], ["La", 0.5199, 0.4857, 0.9173], ["O", 0.2385, 0.1765, 0.5912], ["O", 0.8815, 0.8727, 0.4692], ["O", 0.9828, 0.8131, 0.6749], ["La", 0.6202, 0.086, 0.9158], ["O", 0.3625, 0.3822, 0.478], ["O", 0.128, 0.3058, 0.7541], ["Zr", 0.4805, 0.1514, 0.7325], ["La", 0.9887, 0.2868, 0.5093], ["O", 0.9061, 0.9105, 0.5969], ["La", 0.854, 0.3671, 0.9116], ["O", 0.3005, 0.8506, 0.6792], ["O", 0.5459, 0.1571, 0.8518], ["O", 0.0673, 0.7985, 0.8385], ["O", 0.545, 0.8918, 0.8943], ["O", 0.5644, 0.6513, 0.5856], ["La", 0.5132, 0.7586, 0.5232], ["O", 0.9733, 0.7773, 0.757], ["O", 0.9767, 0.7411, 0.9471], ["Zr", 0.3814, 0.2421, 0.8531], ["O", 0.4493, 0.404, 0.85], ["La", 0.1963, 0.457, 0.7042], ["O", 0.7726, 0.2817, 0.5031], ["O", 0.9262, 0.4761, 0.4901], ["O", 0.8779, 0.1155, 0.6565], ["O", 0.5647, 0.4961, 0.6586], ["O", 0.021, 0.2197, 0.9433], ["Zr", 0.3015, 0.2889, 0.5473], ["La", 0.8925, 0.8989, 0.8106], ["Zr", 0.8559, 0.9366, 0.6602], ["O", 0.4601, 0.9675, 0.4938], ["O", 0.9117, 0.5873, 0.8224], ["O", 0.5343, 0.5524, 0.4978], ["O", 0.2161, 0.8213, 0.9103], ["La", 0.5134, 0.3003, 0.6263], ["O", 0.7674, 0.1878, 0.88], ["La", 0.4974, 0.9067, 0.6399], ["O", 0.7858, 0.3384, 0.6864], ["Zr", 0.2689, 0.1447, 0.6575], ["O", 0.3808, 0.8698, 0.9756], ["O", 0.8627, 0.2697, 0.8001], ["Zr", 0.6534, 0.4382, 0.7107], ["Zr", 0.1941, 0.1569, 0.7779], ["O", 0.1173, 0.6287, 0.4648], ["O", 0.4725, 0.7545, 0.7667], ["O", 0.6502, 0.5054, 0.7702], ["La", 0.9135, 0.7744, 0.5392], ["O", 0.0814, 0.6816, 0.5633], ["O", 0.3336, 0.6973, 0.5826], ["Zr", 0.9503, 0.6512, 0.7074], ["O", 0.2983, 0.608, 0.6634], ["O", 0.5572, 0.2617, 0.9478], ["La", 0.6103, 0.0934, 0.5408], ["O", 0.54, 0.3025, 0.7051], ["Zr", 0.7362, 0.5866, 0.8186], ["La", 0.9741, 0.9416, 0.9315], ["O", 0.2829, 0.1114, 0.722], ["O", 0.2449, 0.9715, 0.7938], ["O", 0.3574, 0.8057, 0.8457], ["O", 0.7048, 0.8515, 0.6556], ["O", 0.319, 0.052, 0.8715], ["O", 0.0524, 0.583, 0.6652], ["O", 0.1852, 0.5622, 0.8281], ["La", 0.8541, 0.1671, 0.7342], ["O", 0.1512, 0.5949, 0.9779], ["O", 0.4465, 0.1082, 0.6609], ["O", 0.2889, 0.3126, 0.6643]]}, "definitions": "The barrier for holes is the channel's valence edge less the insulator's, and that for electrons is the insulator's conduction edge less the channel's. By our own rule, the glass's valence edge passes over one filled level for every 20 anions, which in oxides usually puts it 0.2 to 0.7 eV under the highest, and with nitrogen can put it further. Its conduction edge passes over up to as many empty levels that are spread over fewer than ten atoms.", "run_times": ["r²SCAN and HSE06 on the channel's crystal in our DFT code (8 atoms): 41 s on 16 vCPUs (AMD EPYC).", "melt, quench and vibrations of the glass with PET-MAD, 6 runs (100 atoms): 2,197 to 2,716 s each on 4 vCPUs (AMD EPYC).", "r²SCAN relaxation of the glass in our DFT code, 6 runs (100 atoms): 167 to 1,066 s each on 16 vCPUs (AMD EPYC, Intel Xeon).", "levels of the glass in our DFT code, once with HSE06 and twice with dielectric-dependent PBE0, 6 runs (100 atoms): 274 to 711 s each on 16 vCPUs (AMD EPYC, Intel Xeon).", "melt and quench of the insulator on the channel with PET-MAD, 10 runs (216 atoms): 861 to 2,227 s each on 16 vCPUs (AMD EPYC, Intel Xeon).", "r²SCAN relaxation of the stack in our DFT code, 10 runs (216 atoms): 243 to 708 s each on 16 vCPUs (Intel Xeon)."]}